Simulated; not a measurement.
{"formula": "Cd4ZnS5", "space_group": "R3m", "property": "surface energy and band edges", "of": {"face": "(1 1 -2 3)", "terminations": ["S, with Cd at 0.11 Å, S at 0.42 Å, Cd at 0.53 Å, S at 0.83 Å, Cd at 0.94 Å and ZnS at 1.29 Å beneath it as cut", "Cd, with S at 0.11 Å and ZnS at 0.43 Å beneath it as cut"]}, "method": {"name": "r²SCAN on a slab", "program": "dft"}, "notes": ["The cut breaks 7.5 Cd–S (2.52 to 2.53 Å) and 1.7 Zn–S (2.44 Å) bonds per nm², for the two new faces together.", "The slab's two sides differ, so its energy and stress are their means, and any pair of numbers is in the order of the terminations.", "The slab is bare and stoichiometric. A learned potential (PET-OMat) chose its cut.", "The remaining notes are on the crystal's structure and ground state.", "The gap in r²SCAN is typically 20 to 30% too narrow, by our tests."], "caution": "Some of these results are doubtful; see the notes after them.", "values": {"mean_surface_energy_J_per_m2": null, "ionisation_energy_eV": null, "electron_affinity_eV": null}, "structure": {"cell": {"a": 4.078, "c": 50.371}, "sites": [["Cd", "3a", 0, 0, 0], ["Cd", "3a", 0, 0, 0.1963], ["Cd", "3a", 0, 0, 0.4019], ["Cd", "3a", 0, 0, 0.5981], ["Zn", "3a", 0, 0, 0.7988], ["S", "3a", 0, 0, 0.0503], ["S", "3a", 0, 0, 0.2465], ["S", "3a", 0, 0, 0.4524], ["S", "3a", 0, 0, 0.6484], ["S", "3a", 0, 0, 0.8449]], "relaxed_in": "r²SCAN", "starting_structure": "a calculated one from the Alexandria database", "slab": {"atoms": 90, "thickness_A": 18.2, "surface_cell": {"a": 7.06, "b": 16.95, "gamma": 94.0}}}, "ground_state": {"method": "r²SCAN", "program": "dft", "energy_above_hull_meV_per_atom": 24, "magnetic_order": "none"}, "notes_on_the_results": {"notes": ["As cut, the slab has an electric field inside, from a polar cut or from charge that passes between its sides, and it wasn't relaxed. Another termination of this face needn't have one. Such a field tilts a slab's levels, and makes its energy depend on its thickness. So its figures are unreliable, and none is given as a value."], "on_the_method": {"known_error": "None applies, since it gives no value."}}, "run_times": {"this_property": ["The learned potential PET-OMat, first guess at the structure, which DFT may not use (10 atoms): 10 s on 4 vCPUs (AMD EPYC).", "The learned potential PET-OMat, screening and relaxations of candidate slabs, 5 runs (at most 128 atoms): from 48 s (1 face) to 3.5 min (14 faces) on 16 vCPUs, summing to 9.1 min.", "r²SCAN relaxation in a fixed cell (50 atoms, 3 k-points, cell with vacuum, 4 steps): 28 s on 16 vCPUs (AMD EPYC).", "r²SCAN relaxation in a fixed cell (80 atoms, 3 k-points, cell with vacuum, 4 steps): 5 s on one H100 GPU.", "r²SCAN single point, 14 runs: from 25 s (50 atoms, 6 k-points, cell with vacuum) to 9.1 min (90 atoms, 32 k-points, cell with vacuum) on 16 vCPUs (AMD EPYC), summing to 42 min.", "r²SCAN single point, 7 runs: from 9 s (10 atoms, 60 k-points) to 4.8 min (80 atoms, 6 k-points, cell with vacuum) on 4 vCPUs, summing to 7.2 min.", "r²SCAN single point, 3 runs (cell with vacuum): from 4 s (80 atoms, 5 k-points) to 13 s (90 atoms, 32 k-points) on one H100 GPU, summing to 23 s.", "r²SCAN single point with band energies (80 atoms, 6 k-points, bands at 17 k-points, cell with vacuum): 8 s on one H100 GPU.", "r²SCAN single point with band energies, 2 runs (10 atoms, bands at 1 k-point): 3 s (25 k-points) and 10 s (49 k-points) on 4 vCPUs (AMD EPYC).", "HSE06 single point (10 atoms, 49 k-points): 13 s on 16 vCPUs (AMD EPYC).", "HSE06 single point (50 atoms, 2 k-points, cell with vacuum): 16 min on 16 vCPUs (AMD EPYC).", "Together these used 19 vCPU-hours and 36 s of an H100.", "These runs were for 8 cuts of its faces together."]}}